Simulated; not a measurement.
{"film": "amorphous In–Ga–Zn oxide (In:Ga:Zn = 3:2:1)", "defect": "one H in an oxygen vacancy", "method": "Plane-wave PAW DFT in VASP 6.6.1, with the potentials In_d, Ga_d_GW, Zn, O and H, at 450 eV, in a periodic amorphous cell of about 72 metal atoms, made self-consistent at the one k-point (¼, ¼, ¼). Each run begins with a rough one in PBEsol, which in a charged cell gives a BRMIX warning, as it starts from neutral atoms. Every run is a single point at a structure that r²SCAN relaxed in our DFT code, in a cell that a learned potential had quenched. A defect's structure is a minimum from a search about one site. It needn't be the lowest there, nor its charge the stable one. The cell has one defect for about 100 O, and a uniform background cancels any charge. Its O are matched to the perfect film's by the least movement, which also names any vacant site, and a distance from the defect is from the nearest of that site and its H. r²SCAN and LAK are meta-GGAs, and HSE06 is a screened hybrid. A shift is a core electron's binding energy, as XPS sees it, less its element's mean in the perfect cell. An initial-state shift has no hole, and is that of the depth of r²SCAN's 1s level, for the metals too. A shift with the hole comes from the cost in total energy of taking an electron from one atom's O 1s, In 3d, Ga 2p or Zn 2p shell and out of the cell, while the valence electrons relax, without spin, and the atoms and the other core electrons are held. That cost less the 1s level's depth is set against its mean over eight O, or two atoms of that metal, drawn at random from the perfect cell, and the difference is added to the initial-state shift. A defect's cell is aligned with the perfect one on the levels of the half of the atoms that lie furthest from the defect. The atoms described are any hydroxyl's O, the nearest metal to any H on metal and, where electrons are trapped, the nearby metal or pair of metals whose spheres gain most s electrons in r²SCAN. Beside an H, those must also match the metals that hold the electrons in our DFT code. If that leaves no O or no metal, the most changed one is added, which is that within 4 Å whose 1s level the defect moves most, up or down. In, Ga and Zn count as bonded to O within 2.65, 2.35 and 2.5 Å, and to H within 2.45, 2.2 and 2.25, and H to O within 1.3.", "film's_making": "The film is modelled by 8 cubic, periodic and stoichiometric cells of 174 atoms, with no surface and no hydrogen of their own. A learned potential cooled each from a melt, at 10 K/ps from 1,900 to 700 K, at no pressure. r²SCAN relaxed the cells to zero pressure, though a cube keeps a shear stress of about 1 GPa, and aged them: it put a vacancy (neutral, and +2) or a proton at each O, or a hydride beside each metal atom, relaxed, undid that and relaxed again, and kept any form that was over 0.04 eV lower with no O–O or metal–metal bond. A wider search can still find lower ones. A sputtered or ALD film isn't made so, and its structure may differ.", "known_errors": "An initial-state shift can have the wrong sign beside a defect: in our first 450 or so defects, r²SCAN's hole added 0.4 to 1.0 eV at a hydroxyl, and took 0.3 to 1.0 eV from a metal with trapped electrons, 0.2 ± 0.1 from a hydride's metal and 0.1 ± 0.2 from an O beside a vacancy. Beside a charged defect that was alone, with no free carriers, the shifts would be roughly 0.2 eV higher for each positive charge and lower for each negative one, which can be 100% of them, and that isn't added. The few drawn atoms leave the zero of the shifts with a hole unsure by about 0.04 eV, or 8% of a shift of 0.5 eV. In five defects' cells, a cutoff of 600 eV or four k-points moved r²SCAN's shifts by at most 0.01 eV, or 2% of their mean size. Between gases, such shifts were within about 5% of those of PySCF with all electrons, though each metal had only two or three gases. No larger cell was tried, and no second code has repeated a film.", "lab_check": "Against hydroxyls' measured O 1s shifts in eight crystalline hydroxides and oxyhydroxides, r²SCAN's were 14% (0.16 eV) off on average, mostly too small, which passes our bar of 25%. LAK's and HSE06's were 12% off. In amorphous InGaZnO₄, ZnGa₂O₄ and ZnAl₂O₄, seven separations of O 1s from a metal's line, less the same in that metal's own oxide, were 92% (0.23 eV) off in r²SCAN, which misses that bar, though the sources themselves scatter by 0.1 to 0.3 eV. The shifts of metal–metal bonds in GaSe and InSe had the right sign and were 33% too small, but are too few for a test. No shift at a vacancy or a hydride was checked.", "series": "XPS shifts: single H atoms in oxygen vacancies in amorphous In–Ga–Zn oxide (In:Ga:Zn = 3:2:1)", "cell": {"name": "cell 5, site 109", "atoms_with_no_defect": "In36 Ga24 Zn12 O102", "side_Å": 12.98, "film's_density_g/cm³": 6.15}, "charge": "−1", "hydrogen_is": "H on metal", "metals_about_the_vacant_site_in_the_perfect_film": "InGa2Zn", "atoms_within_4_Å_of_the_defect_or_described_below,_by_their_numbers_in_this_cell,_xyz_in_Å": "the vacant site: -1.03 -0.29 -0.73; H 173: 0.00 0.00 0.00; Zn 61: 1.14 0.34 -1.20; Ga 41: -0.91 0.87 1.25; Ga 39: -1.75 0.33 -2.26; In 7: -2.44 -1.43 -0.36; O 146: -1.31 -0.99 1.67; O 96: -0.18 1.35 -2.44; O 88: 0.69 1.27 2.14; O 167: 1.76 1.94 -0.11; Zn 60: 2.26 0.29 1.33; O 111: -1.66 2.15 0.13; O 143: 2.59 -0.83 -0.36; Ga 36: 0.12 -2.09 2.04; O 94: -3.74 -0.05 0.72; O 102: 1.00 -1.09 -3.00; O 165: -1.90 -0.72 -3.84; O 106: -2.82 1.90 -2.36; O 154: 0.73 -3.13 0.66; O 79: 1.63 -1.28 2.66; Ga 38: 2.25 -2.64 -0.30; In 15: -3.75 1.96 -0.16; O 151: -2.29 -3.44 0.45; In 18: -0.92 3.25 -1.62; O 122: -1.80 1.32 2.96; In 21: 1.13 3.29 1.32; O 123: -4.11 -2.33 -1.46; Ga 45: -0.27 -1.93 -4.18; O 74: -1.17 -3.34 -3.25; O 156: 2.81 1.06 -2.58", "about_this_form": ["Its H is bonded as at charge +1, and metals nearby trap the two further electrons. Except in Ga-rich films with no In, such forms nearly always lie over their site's form at +1 in HSE06, even with the Fermi level at the conduction edge."], "atoms": [{"line": "O 1s of atom 165", "is": "the most changed O within 4 Å", "neighbours_(and_how_many_O_each_metal_has)": "Ga at 1.91 Å (3 O), Ga at 2.06 Å (6 O), In at 2.16 Å (4 O), In at 2.29 Å (6 O)", "from_the_defect_Å": 3.27, "in_the_perfect_film": "Ga at 1.84 Å (4 O), Ga at 2.08 Å (6 O), In at 2.13 Å (4 O), In at 2.39 Å (6 O)", "moved_from_there_Å": 0.17, "initial-state_shift_in_r²SCAN_eV": 0.25, "of_which_the_change_from_the_perfect_film_eV": -0.29, "shift_with_the_hole_eV": {"r²SCAN": 0.11, "LAK": 0.08, "HSE06": 0.12}}, {"line": "Zn 2p of atom 61", "is": "the nearest metal to an H on metal", "neighbours": "O at 2.03, 2.05, 2.07, 2.29 and 2.31 Å; H at 1.69 Å; nearest metal Zn at 2.77 Å", "from_the_defect_Å": 1.69, "in_the_perfect_film": "O at 2.02, 2.05, 2.11, 2.15 and 2.21 Å; nearest metal Ga at 2.81 Å", "moved_from_there_Å": 0.16, "initial-state_shift_in_r²SCAN_eV": 0.18, "of_which_the_change_from_the_perfect_film_eV": -0.07, "shift_with_the_hole_eV": {"r²SCAN": -0.1, "LAK": -0.12, "HSE06": -0.11}}, {"line": "In 3d of atom 7", "is": "a metal with a share of the trapped electrons", "neighbours": "O at 2.18, 2.18, 2.19 and 2.37 Å; nearest metal Ga at 2.68 Å", "from_the_defect_Å": 1.85, "in_the_perfect_film": "O at 2.11, 2.11, 2.14, 2.17, 2.22 and 2.44 Å; nearest metal Ga at 2.92 Å", "moved_from_there_Å": 0.47, "s_electrons_gained_in_r²SCAN": 0.13, "initial-state_shift_in_r²SCAN_eV": 0.3, "of_which_the_change_from_the_perfect_film_eV": 0.2, "shift_with_the_hole_eV": {"r²SCAN": -0.14, "LAK": -0.12, "HSE06": -0.16}}, {"line": "Ga 2p of atom 39", "is": "a metal with a share of the trapped electrons", "neighbours": "O at 1.89, 1.91 and 1.91 Å; nearest metal In at 2.68 Å", "from_the_defect_Å": 1.81, "in_the_perfect_film": "O at 1.84, 1.84, 1.85 and 1.88 Å; nearest metal Zn at 2.81 Å", "moved_from_there_Å": 0.26, "s_electrons_gained_in_r²SCAN": 0.08, "initial-state_shift_in_r²SCAN_eV": 0.22, "of_which_the_change_from_the_perfect_film_eV": 0.06, "shift_with_the_hole_eV": {"r²SCAN": -0.28, "LAK": -0.31, "HSE06": -0.3}}], "other_atoms_within_4_Å": {"columns": "the atom (and its neighbours), its distance from the defect in Å, its initial-state shift in r²SCAN, and the change in that from the perfect film, in eV", "rows": ["Ga 41 (4 O and 1 H, was 6 O) 1.77 0.24 0.02", "O 146 (In2Ga2) 2.34 0.74 0.12", "O 96 (In2GaZn) 2.52 0.28 0.13", "O 88 (In2GaZn) 2.58 0.14 -0.09", "O 167 (In2Zn2) 2.62 -0.62 -0.19", "Zn 60 (5 O) 2.64 -0.10 -0.08", "O 111 (In2Ga) 2.66 0.11 0.22", "O 143 (InGaZn2) 2.75 0.39 -0.17", "Ga 36 (4 O) 2.92 0.26 0.13", "O 94 (In2Ga, was In2Ga2) 3.08 -0.22 -0.02", "O 102 (In2GaZn) 3.15 -0.14 -0.07", "O 106 (In3Ga) 3.27 -0.01 -0.22", "O 154 (Ga2Zn) 3.28 0.58 0.11", "O 79 (Ga2Zn) 3.37 0.34 0.09", "Ga 38 (4 O) 3.48 -0.02 0.00", "In 15 (6 O) 3.58 0.22 0.04", "O 151 (In3Zn) 3.59 0.25 0.00", "In 18 (6 O) 3.66 0.53 0.02", "O 122 (In3Ga) 3.71 0.01 0.10", "In 21 (6 O, was 5 O) 3.72 -0.10 0.02", "O 123 (In3) 3.76 -0.19 -0.24", "Ga 45 (6 O) 3.90 -0.15 -0.03", "O 74 (In2Ga) 3.96 -0.58 0.06", "O 156 (In3Zn2, was In3Zn) 3.96 -0.27 0.02"]}, "initial-state_shifts_in_r²SCAN_of_the_cell's_101_O": {"mean_change_from_the_perfect_film_of_the_17_within_4_Å_eV": -0.03, "greatest_eV": {"here": 0.74, "at_the_same_sites_in_the_perfect_film": 0.63}, "number_over_+0.8_eV": {"here": 0, "at_the_same_sites_in_the_perfect_film": 0}}, "rough_addition_to_the_shifts_beside_the_defect_if_it_were_alone,_with_no_background_or_free_carriers,_as_a_point_charge_in_the_film's_calculated_static_permittivity_eV": -0.18, "mean_seconds_for_one_hole_on_16_vCPUs,_with_the_last_two_starting_from_r²SCAN's_orbitals": {"the start in PBEsol": 249, "r²SCAN": 416, "LAK": 520, "HSE06": 2734}, "run_times": ["r²SCAN ground state, with core levels and field gradients, in VASP, 2 runs (174 atoms): 596 to 859 s each on 16 vCPUs (Intel Xeon).", "single points with a core hole in r²SCAN, then LAK, then HSE06, in VASP, 4 runs (174 atoms): 3,521 to 4,815 s each on 16 vCPUs (AMD EPYC, Intel Xeon).", "LAK ground state, with core levels and field gradients, in VASP (174 atoms): 789 s on 16 vCPUs (AMD EPYC).", "HSE06 ground state, with core levels and field gradients, in VASP (174 atoms): 4,006 s on 16 vCPUs (AMD EPYC)."]}